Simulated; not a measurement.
{"material": "amorphous SiO₂/largely crystalline HfO₂ with an oxide layer of 75% Sc and 25% Mg", "family": "dipole layers between amorphous silica and largely crystalline hafnia", "design": {"dopant": "Mg", "codopant": "Sc", "share": 75}, "added_cations_1e14_per_cm2": {"Mg": 1.81, "Sc": 5.44}, "method": "Learned potentials made this structure. NEP89 quenched the two films, and PET-MAD relaxed them, and then, with every mass set to 25 u, melted the middle of the stack at 5000 K, held it at 3200 K for 4.5 ps, cooled it to 1400 K in 9 ps and then to 100 K, and relaxed it. r²SCAN at 500 eV (PAW, Γ point, dipole correction) then relaxed it for up to 12 steps, towards 0.12 eV/Å. Atoms tagged 0 stayed where the potentials put them, and those tagged 2 moved as one body. The undoped stacks' and crystalline oxides' values were calculated beforehand in the DFT code, with the same PAW files. A threshold shift is the vacuum step of a blank, which is the same stack with a layer of HfO₂, less this stack's.", "check_against_measurements": "This method missed its check: for six elements, differences between mean shifts were 0.32 V off, where 0.25 was allowed and predicting no change gives 0.44. That supports a large change's direction, and not its size. The other quantities are unchecked. Measured with Sc alone, in other stacks: −0.05 V for a whole film of its oxide, with fixed charge taken out (Adachi et al., ECS Transactions 11(4), 157, 2007).", "limits": "There is no silicon channel, gate metal or fixed charge, and the layer was put at the interface by hand. The potentials have no explicit long-range electrostatics. PET-MAD's energies favour large dipoles more than r²SCAN's do, so it probably exaggerates differences between layers. The slab's free faces can set its gap. The melt's height is fixed by an assumed volume for each oxide, which the added thickness mostly repeats.", "note": "This is one small glass. Its step scatters from glass to glass by 0.6 to 1.2 V, depending on the layer, so only the mean of many is a prediction. A state's shares are as the DFT code divides it among the atoms, and another division would give other shares.", "zero_of_the_shifts": "The blank only adds HfO₂ to HfO₂, which should shift nothing, yet its vacuum step lies 0.26 ± 0.05 V from that of the stack with no layer, for an unknown cause. So the zero of these shifts is unsure by about that much, and those from the blank were mostly more negative than the measured ones. This layer's mean shift is negative from the blank and positive from the stack with no layer, so the calculation doesn't show which way it moves a threshold.", "threshold_shift_of_all_cells_V": {"mean": -0.183, "standard_error": 0.07, "cells": 128, "mean_from_the_stack_with_no_layer": 0.082}, "r2SCAN": {"vacuum_step_hafnia_less_silica_eV": -0.879, "slab_gap_eV": 3.543, "highest_filled_state_shares": {"O": 0.94, "Si": 0.01, "Hf": 0.01, "Sc": 0.04, "Mg": 0.01}, "lowest_empty_state_shares": {"O": 0.21, "Si": 0.03, "Hf": 0.0, "Sc": 0.76, "Mg": 0.0}, "threshold_shift_V": -0.097, "largest_force_left_eV_per_angstrom": 0.096, "dopants": {"Mg": {"effective_coordination_number": 4.41, "oxygen_bond_angstrom": 2.039, "share_of_its_oxygens_on_Si": 0.6, "share_of_its_oxygens_on_Hf": 0.6}, "Sc": {"effective_coordination_number": 4.51, "oxygen_bond_angstrom": 2.06, "share_of_its_oxygens_on_Si": 0.48, "share_of_its_oxygens_on_Hf": 0.59}}, "Si_O_Si_bridges": 40, "oxygens_on_one_Si": 16, "O_O_bonds": 0}, "structure_from_the_learned_potentials": {"cell_angstrom": [10.5, 10.5, 29.0], "elements": "O O O O O O Si O Si Si Si O O O O O Si Si Si O O O O O O Si Si Si O O O Si O O O O Si O O O O Si O O O O Si Si O O Si Si O O Si O O O O O Si Si Si Si O O O Si O O O Si O O Hf O O Hf O Hf O O O Hf O Hf O O O O Hf O Hf Hf Hf Hf O O O O O O Hf O O O Hf O Hf O O O O Hf O O Hf Hf O O O Hf O O Hf O Hf O O O Hf Hf O O O Hf Hf O O O O Hf O O Sc Mg O O O Sc Sc O Sc O Sc O O O Sc O O O Mg", "tags": "1011100110110100010100100110001000010111100100001000111100111110010101012111221222212211122121112112112221111211222212122112211221112212211122211111111111111111111", "positions_angstrom": [[8.101, 2.558, 10.233], [5.072, 6.774, 6.689], [4.977, 6.8, 10.167], [9.943, 3.369, 12.192], [2.048, 8.193, 11.814], [7.881, 7.636, 6.352], [1.552, 8.604, 6.695], [5.893, 9.095, 10.786], [4.13, 5.455, 10.0], [4.148, 9.952, 6.527], [6.898, 10.249, 11.258], [3.008, 5.656, 11.161], [2.979, 3.093, 6.597], [3.549, 4.074, 14.586], [3.766, 5.393, 8.419], [9.77, 1.144, 8.784], [4.413, 2.364, 6.828], [7.373, 5.92, 12.39], [8.202, 1.289, 9.188], [4.966, 4.115, 10.324], [1.189, 4.68, 8.178], [5.832, 3.13, 6.52], [1.622, 0.314, 12.462], [2.469, 7.542, 7.559], [9.342, 5.638, 5.631], [1.716, 6.612, 11.54], [4.213, 2.617, 14.464], [9.357, 4.074, 6.078], [6.7, 7.83, 8.544], [0.802, 9.751, 7.558], [0.908, 6.644, 10.13], [0.252, 5.694, 9.039], [4.373, 0.968, 5.98], [9.897, 6.681, 8.039], [2.63, 5.498, 6.096], [7.773, 4.532, 11.556], [3.447, 0.871, 8.981], [8.86, 8.795, 14.625], [0.761, 9.854, 10.124], [9.746, 0.547, 13.957], [1.013, 5.908, 12.789], [7.42, 2.819, 6.8], [1.883, 1.278, 8.798], [8.209, 4.988, 16.132], [0.444, 3.66, 5.99], [4.423, 2.023, 8.416], [1.805, 4.212, 6.722], [0.62, 0.262, 8.798], [8.369, 6.19, 13.616], [3.784, 10.035, 8.12], [9.432, 7.019, 6.499], [6.34, 7.835, 6.966], [4.451, 2.349, 12.804], [9.768, 4.67, 9.836], [6.289, 7.677, 10.116], [3.768, 7.295, 15.078], [8.34, 2.939, 5.392], [7.462, 1.465, 7.733], [7.36, 7.03, 11.182], [3.672, 0.762, 10.584], [4.429, 0.841, 11.999], [9.086, 3.737, 10.924], [3.975, 6.404, 16.451], [3.541, 6.37, 7.144], [8.438, 3.956, 7.476], [7.807, 10.457, 9.948], [2.795, 9.296, 5.822], [9.106, 9.711, 13.339], [5.598, 9.187, 6.402], [7.692, 9.978, 12.591], [0.24, 7.899, 5.955], [1.064, 9.521, 11.684], [7.749, 3.062, 21.59], [3.481, 2.642, 17.521], [2.734, 6.622, 19.208], [1.707, 9.707, 15.022], [7.748, 10.063, 21.591], [3.91, 1.308, 22.087], [2.768, 5.545, 17.088], [1.245, 6.557, 23.182], [7.793, 1.31, 23.547], [10.277, 6.559, 21.788], [10.276, 3.059, 21.79], [7.645, 3.174, 19.434], [2.54, 4.808, 23.558], [1.245, 3.057, 23.183], [3.692, 8.27, 20.066], [4.004, 10.214, 17.98], [8.677, 1.347, 19.879], [7.792, 4.809, 23.545], [6.5, 3.056, 23.177], [6.623, 8.275, 19.194], [9.162, 4.808, 22.075], [2.626, 2.892, 19.338], [8.504, 7.005, 15.63], [7.951, 9.973, 19.384], [0.099, 1.307, 23.603], [0.407, 1.115, 16.295], [9.497, 9.937, 18.047], [5.353, 1.306, 23.608], [6.585, 4.955, 18.762], [4.335, 10.126, 12.975], [1.246, 10.056, 23.183], [0.098, 4.809, 23.604], [2.499, 6.561, 21.601], [4.257, 7.331, 17.765], [9.965, 4.82, 17.656], [8.877, 4.793, 19.953], [5.002, 1.301, 17.093], [10.275, 10.057, 21.792], [1.387, 1.121, 19.29], [3.835, 1.386, 20.017], [5.023, 10.057, 21.795], [6.499, 6.556, 23.176], [2.54, 1.311, 23.56], [5.352, 8.306, 23.608], [5.643, 8.848, 17.422], [9.163, 1.308, 22.075], [1.013, 3.457, 18.107], [2.498, 3.062, 21.6], [7.75, 6.561, 21.59], [7.544, 6.504, 19.512], [5.164, 10.071, 15.837], [2.54, 8.31, 23.557], [3.912, 8.307, 22.086], [9.051, 8.24, 19.989], [10.337, 7.976, 18.373], [5.352, 4.807, 23.608], [7.792, 8.309, 23.545], [8.923, 3.081, 17.901], [2.77, 10.095, 19.492], [1.171, 1.072, 14.317], [0.098, 8.306, 23.605], [5.023, 3.057, 21.795], [5.235, 5.492, 15.991], [6.5, 10.056, 23.177], [9.163, 8.307, 22.075], [10.256, 7.779, 16.413], [6.253, 2.582, 18.06], [0.327, 4.916, 15.884], [5.024, 6.556, 21.794], [3.91, 4.807, 22.087], [2.498, 10.063, 21.601], [3.398, 4.798, 19.854], [2.043, 3.759, 16.188], [10.329, 9.677, 15.864], [8.79, 6.571, 17.962], [5.565, 2.573, 15.41], [0.763, 6.164, 18.826], [10.332, 1.499, 18.074], [0.045, 4.536, 13.762], [6.021, 1.13, 11.476], [6.513, 4.193, 16.724], [10.12, 9.036, 12.274], [6.035, 3.384, 11.637], [6.612, 0.066, 18.035], [5.904, 5.308, 12.813], [1.662, 8.598, 18.684], [3.603, 9.446, 14.696], [3.266, 1.423, 14.996], [6.881, 7.782, 16.33], [1.183, 3.072, 14.383], [4.5, 5.692, 14.057]]}, "structure_after_r2SCAN": {"cell_angstrom": [10.5, 10.5, 29.0], "elements": "O O O O O O Si O Si Si Si O O O O O Si Si Si O O O O O O Si Si Si O O O Si O O O O Si O O O O Si O O O O Si Si O O Si Si O O Si O O O O O Si Si Si Si O O O Si O O O Si O O Hf O O Hf O Hf O O O Hf O Hf O O O O Hf O Hf Hf Hf Hf O O O O O O Hf O O O Hf O Hf O O O O Hf O O Hf Hf O O O Hf O O Hf O Hf O O O Hf Hf O O O Hf Hf O O O O Hf O O Sc Mg O O O Sc Sc O Sc O Sc O O O Sc O O O Mg", "tags": "1011100110110100010100100110001000010111100100001000111100111110010101012111221222212211122121112112112221111211222212122112211221112212211122211111111111111111111", "positions_angstrom": [[8.045, 2.572, 10.181], [5.072, 6.774, 6.689], [4.967, 6.76, 10.156], [9.723, 3.374, 12.192], [1.963, 8.185, 11.86], [7.881, 7.636, 6.352], [1.552, 8.604, 6.695], [5.767, 9.14, 10.64], [4.08, 5.443, 10.014], [4.148, 9.952, 6.527], [6.788, 10.245, 11.189], [2.991, 5.693, 11.208], [2.979, 3.093, 6.597], [3.284, 4.033, 14.441], [3.766, 5.393, 8.419], [9.77, 1.144, 8.784], [4.413, 2.364, 6.828], [7.279, 5.897, 12.337], [8.202, 1.289, 9.188], [4.839, 4.06, 10.336], [1.189, 4.68, 8.178], [5.832, 3.13, 6.52], [1.481, 0.289, 12.432], [2.469, 7.542, 7.559], [9.342, 5.638, 5.631], [1.653, 6.604, 11.557], [3.967, 2.59, 14.364], [9.357, 4.074, 6.078], [6.7, 7.83, 8.544], [0.802, 9.751, 7.558], [0.919, 6.65, 10.108], [0.252, 5.694, 9.039], [4.373, 0.968, 5.98], [9.897, 6.681, 8.039], [2.63, 5.498, 6.096], [7.634, 4.608, 11.353], [3.447, 0.871, 8.981], [8.69, 8.642, 14.485], [0.738, 9.815, 10.089], [9.536, 0.448, 13.862], [0.909, 5.875, 12.754], [7.42, 2.819, 6.8], [1.883, 1.278, 8.798], [7.926, 4.892, 16.024], [0.444, 3.66, 5.99], [4.423, 2.023, 8.416], [1.805, 4.212, 6.722], [0.62, 0.262, 8.798], [8.335, 6.021, 13.54], [3.784, 10.035, 8.12], [9.432, 7.019, 6.499], [6.34, 7.835, 6.966], [4.332, 2.331, 12.738], [9.766, 4.671, 9.824], [6.233, 7.692, 10.099], [3.524, 7.24, 14.93], [8.34, 2.939, 5.392], [7.462, 1.465, 7.733], [7.267, 7.121, 11.244], [3.613, 0.745, 10.569], [4.359, 0.828, 11.976], [8.98, 3.773, 10.868], [3.715, 6.344, 16.3], [3.541, 6.37, 7.144], [8.438, 3.956, 7.476], [7.782, 10.468, 9.947], [2.795, 9.296, 5.822], [8.94, 9.598, 13.238], [5.598, 9.187, 6.402], [7.512, 9.861, 12.527], [0.24, 7.899, 5.955], [0.952, 9.486, 11.661], [7.425, 2.946, 21.426], [3.175, 2.565, 17.366], [2.455, 6.512, 19.03], [1.467, 9.646, 14.923], [7.425, 9.947, 21.427], [3.586, 1.192, 21.923], [2.495, 5.51, 16.954], [0.921, 6.441, 23.018], [7.469, 1.194, 23.384], [9.953, 6.443, 21.625], [9.952, 2.943, 21.627], [7.339, 3.061, 19.284], [2.216, 4.692, 23.395], [0.922, 2.941, 23.019], [3.396, 8.161, 19.901], [3.716, 10.107, 17.802], [8.379, 1.24, 19.731], [7.468, 4.694, 23.382], [6.176, 2.941, 23.013], [6.34, 8.178, 19.009], [8.839, 4.692, 21.911], [2.333, 2.777, 19.195], [8.298, 6.903, 15.557], [7.656, 9.868, 19.224], [-0.225, 1.192, 23.439], [0.161, 1.019, 16.21], [9.21, 9.838, 17.912], [5.029, 1.191, 23.444], [6.305, 4.87, 18.596], [4.27, 10.075, 12.892], [0.922, 9.941, 23.019], [-0.226, 4.693, 23.441], [2.175, 6.445, 21.437], [4.017, 7.258, 17.61], [9.658, 4.711, 17.58], [8.58, 4.69, 19.778], [4.708, 1.209, 16.966], [9.951, 9.941, 21.628], [1.1, 1.014, 19.159], [3.557, 1.272, 19.845], [4.7, 9.942, 21.632], [6.175, 6.44, 23.012], [2.216, 1.195, 23.396], [5.028, 8.19, 23.444], [5.382, 8.77, 17.234], [8.839, 1.192, 21.911], [0.72, 3.373, 17.989], [2.174, 2.946, 21.436], [7.426, 6.445, 21.426], [7.244, 6.417, 19.351], [4.903, 10.014, 15.682], [2.216, 8.194, 23.393], [3.588, 8.191, 21.922], [8.743, 8.129, 19.839], [10.074, 7.877, 18.259], [5.028, 4.691, 23.444], [7.468, 8.193, 23.381], [8.62, 2.96, 17.765], [2.491, 9.976, 19.322], [0.928, 1.041, 14.269], [-0.226, 8.19, 23.441], [4.7, 2.941, 21.632], [4.963, 5.417, 15.853], [6.176, 9.94, 23.013], [8.839, 8.191, 21.911], [10.034, 7.7, 16.318], [5.94, 2.493, 17.942], [0.042, 4.904, 15.82], [4.7, 6.441, 21.63], [3.586, 4.691, 21.923], [2.174, 9.948, 21.437], [3.103, 4.689, 19.696], [1.766, 3.726, 16.109], [10.116, 9.582, 15.769], [8.511, 6.498, 17.808], [5.304, 2.523, 15.313], [0.472, 6.065, 18.718], [10.03, 1.393, 17.97], [-0.176, 4.564, 13.733], [5.951, 1.137, 11.446], [6.229, 4.096, 16.593], [9.981, 8.98, 12.161], [5.967, 3.367, 11.616], [6.322, -0.016, 17.891], [5.829, 5.256, 12.784], [1.404, 8.498, 18.476], [3.345, 9.382, 14.53], [3.026, 1.373, 14.849], [6.647, 7.72, 16.143], [0.902, 3.041, 14.361], [4.28, 5.632, 13.9]]}, "run_times": ["melt and quench of 2 cells with the learned potential PET-MAD, 64 runs (163 atoms): 2,967 to 6,470 s each on 4 vCPUs (AMD EPYC, Intel Xeon).", "r²SCAN relaxation, 128 runs (163 atoms): 99 to 826 s each on 16 vCPUs (AMD EPYC, Intel Xeon).", "HSE06 single point, 4 runs (163 atoms): 669 to 952 s each on 16 vCPUs (Intel Xeon)."]}